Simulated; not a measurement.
{"formula": "Pb2CuUS5", "space_group": "Cmc2_1", "property": "effective masses", "method": {"name": "r²SCAN without spin–orbit coupling or phonons, as the bare bands' conductivity masses, averaged over each edge's carriers at 300 K", "program": "The DFT code and BoltzTraP2 26.3.1"}, "notes": ["A carrier's mass is the harmonic mean over directions.", "The distance to the next band is the least at one k-point, among the states within 0.1 eV of the edge.", "The moments are held in their order, which a real crystal may have lost at 300 K. Another order, even of nearly the same energy, can halve or double a heavy mass.", "Values are capped at 50 mₑ. A heavier mass is only rough, and the interpolation's noise can make it far too light.", "In reality an actinide's 5f bands are much changed by spin–orbit coupling and by correlation, which are left out, so the figures for any edge that is made of them are only a rough guide.", "The remaining notes are on the crystal's structure and ground state.", "A partly filled 5f shell has several states in r²SCAN, and a calculation can end in one that is up to 0.1 eV per atom above the lowest, with another gap and another ranking of the magnetic orders.", "The ground state's moments on uranium are the spins alone, without the orbital moments that spin–orbit coupling brings. The real moments on uranium, and their order, may be quite different, or they may vanish.", "r²SCAN puts the filled 5f levels of uranium too high and the empty ones too low, so the real gap may be much wider than r²SCAN's.", "With spin–orbit coupling a gap in r²SCAN is usually too narrow, so it needn't be nearer the real one than the gap without.", "r²SCAN can choose the wrong magnetic order, or give one to a crystal that really has none."], "caution": "Some of these results are doubtful; see the notes after them.", "structure": {"cell": {"a": 3.981, "b": 17.072, "c": 12.667}, "sites": [["Pb", "4a", 0, 0.0794, 0], ["Pb", "4a", 0, 0.1221, 0.3338], ["Cu", "4a", 0, 0.4325, 0.2356], ["U", "4a", 0, 0.2018, 0.6417], ["S", "4a", 0, 0.0502, 0.6413], ["S", "4a", 0, 0.2872, 0.0042], ["S", "4a", 0, 0.3022, 0.2803], ["S", "4a", 0, 0.3551, 0.6643], ["S", "4a", 0, 0.4961, 0.8879]], "relaxed_in": "r²SCAN", "starting_structure": "a calculated one from the Alexandria database"}, "values": {"electron_mass_mₑ": 12, "electron_masses_by_direction_mₑ": {"along c": 6.7, "along a": 11, "along b": "over 50"}, "electron_density_of_states_mass_mₑ": 9.1, "effective_density_of_conduction_states_at_300_K_per_cm3": 6.9e+20, "distance_to_the_next_conduction_band_of_its_spin_eV": 0.0, "hole_mass_mₑ": 1.4, "hole_masses_by_direction_mₑ": {"along c": 0.89, "along a": 0.94, "along b": 33}, "hole_density_of_states_mass_mₑ": 1.9, "effective_density_of_valence_states_at_300_K_per_cm3": 6.6e+19, "distance_to_the_next_valence_band_of_its_spin_eV": 0.13}, "ground_state": {"method": "r²SCAN", "program": "dft", "energy_above_hull_meV_per_atom": 0, "magnetic_order": "antiferromagnetic"}, "notes_on_the_results": {"notes": ["Electrons: 6.65 mₑ along c, 11.1 along a and 100 along b, with a harmonic mean of 12.0. Their density-of-states mass, with all bands and valleys, is 9.14 mₑ. At the edge's own wavevector, the next band of its spin lies 0.13 eV higher. Among the states within 0.1 eV of the edge, that vertical distance falls to zero.", "The gap of these bands, 0.44 eV, is well under HSE06's, 1.30, so their edges may be other states than the real ones, or have other shapes.", "The magnetic cell is twice as large as the crystal's primitive cell. That folds the bands, so the next band can be the same one, brought from another wavevector.", "The remaining notes are on the crystal's structure and ground state.", "The ground state's band edges weren't searched for again with spin–orbit coupling, so its gap with that may be too wide."], "on_the_method": {"known_error": "We have no test on magnets or on bands as narrow as its electrons', whose masses depend strongly on the functional, and whose real carriers often hop as small polarons."}}, "run_times": {"this_property": ["r²SCAN single point with band energies, 8 runs (36 atoms, 72 k-points, spin-polarised): from 2.5 min (bands at 1 k-point) to 12 min (bands at 160 k-points) on 16 vCPUs, summing to 56 min.", "BoltzTraP2, band interpolation and Boltzmann transport (36 atoms, 20 bands, 411 irreducible k-points): 6 s on 4 vCPUs (AMD EPYC).", "Together these used 15 vCPU-hours."]}}